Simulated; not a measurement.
{"formula": "LiThPdIn", "space_group": "F-43m", "property": "spin–orbit splittings at the band edges", "method": {"name": "r²SCAN with spin–orbit coupling", "program": "dft", "known_error": "In our tests on 11 semiconductors with no atom heavier than tellurium, r²SCAN's split-off energies were typically 5% under the measured ones (in Carrier and Wei, arXiv:cond-mat/0403409), while its gaps are usually too narrow, and its spin splittings have had only one test against measurement (Sakano et al., arXiv:1205.3005)."}, "notes": ["The bands, and so the gap, were made self-consistent with spin–orbit coupling, with no atom moved.", "Coordinates of k are in the reciprocal axes of the conventional cell.", "The remaining notes are on the crystal's structure and ground state.", "The ground state's two gaps alone don't show whether spin–orbit coupling has inverted the bands.", "In an intermetallic compound, boride, carbide or silicide of a transition metal, the gap in r²SCAN can be too wide as well as too narrow.", "With spin–orbit coupling a gap in r²SCAN is usually too narrow, unless the bands are inverted, so it needn't be nearer the real one than the gap without."], "caution": "Some of these results are doubtful; see the notes after them.", "values": {"r²SCAN_gap_without_the_coupling_eV": 0.36, "r²SCAN_gap_with_the_coupling_eV": 0.12, "valence_top_at": "X", "conduction_bottom_at": "near k = (0.62, 0, 0)", "valence_spin_splitting_meV": 0, "valence_spin_splitting_coefficient_α_eV_Å": 0.22, "conduction_spin_splitting_meV": 0}, "structure": {"cell": {"a": 6.919}, "sites": [["Li", "4a", 0, 0, 0], ["Th", "4c", 0.25, 0.25, 0.25], ["Pd", "4b", 0.5, 0.5, 0.5], ["In", "4d", 0.75, 0.75, 0.75]], "relaxed_in": "r²SCAN", "starting_structure": "a calculated one from the Alexandria database"}, "ground_state": {"method": "r²SCAN", "program": "dft", "energy_above_hull_meV_per_atom": 52, "magnetic_order": "none"}, "notes_on_the_results": {"notes": ["In so narrow a gap the coupling may have inverted the bands, which this calculation doesn't check.", "Without the coupling, neither edge is a threefold level that lies clear of the other bands, so no split-off energy is given.", "Spins at the valence edge: the band's two branches lie within 1 meV of each other. Near X they part by 2αk, with a linear coefficient α of 0.22 eV Å across [1 0 0] and next to nothing along it. The two branches carry next to no spin.", "Spins at the conduction edge: the band's two branches lie within 1 meV of each other. The edge is a valley away from the k-points at which time reversal makes them meet, so it has no linear coefficient. Of such points the band comes nearest to the edge at X, 101 meV higher, near which its branches part by 2αk, with α of 0.34 eV Å across [1 0 0] and next to nothing along it."]}, "run_times": {"this_property": ["r²SCAN+SOC single point with band energies (4 atoms, 6×6×6 k-mesh, with a search for the band edges over many further k-points): 25 s on 4 vCPUs (Intel Xeon)."]}}